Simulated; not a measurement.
{"formula": "Au3Zn2In2", "space_group": "C2/m", "property": "relaxed structure and formation energy", "method": {"name": "r²SCAN", "program": "dft", "known_error": "On alloys and other crystals with few anions or none in our tests, it missed measured formation enthalpies by 0.05 eV per atom and volumes by 1.5% on average. Its competing phases and elements may have used any of our builds. Put on one zero, their energies agreed within 0.13 meV per atom in nine of ten, but about one magnetic run in fifty ended in another state."}, "notes": ["A learned potential took the relaxation's first steps, and DFT finished it. No distortion of lower symmetry was looked for, except any that an order of spins or orbitals brings, so the crystal may be unstable against one.", "The values with spin–orbit coupling rest on a further run, with no atom moved. All the others leave it out.", "The hull is built from a list of measured and predicted phases of these elements, in the same method. Most of those were relaxed by a learned potential and then loosely by DFT, which in a few left the potential's cell as it was.", "In our tests the cohesive energies of 22 transition metals missed by 0.4 eV per atom on average, and a compound carries its elements' errors in proportion.", "The states at the Fermi level are averaged over about 0.1 eV.", "A label such as Au1 counts that element's sites, in the structure's order.", "The formation energy is relative to fcc Au, hcp Zn and tetragonal In.", "Our list of phases has no other structure of this formula, so none was compared."], "caution": "Some of these results are doubtful; see the notes after them.", "structure": {"cell": {"a": 7.567, "b": 4.633, "c": 7.856, "beta": 102.84}, "sites": [["Au", "2a", 0, 0, 0], ["Au", "4i", 0.2332, 0, 0.756], ["Zn", "4i", 0.3815, 0, 0.1151], ["In", "4i", 0.1459, 0, 0.3827]], "relaxed_in": "r²SCAN", "before_relaxation": {"source": "a calculated one from the Alexandria database", "space_group": "C2/m", "cell": {"a": 7.844, "b": 4.53, "c": 8.201, "beta": 107.56}, "sites": [["Au", "2a", 0, 0, 0], ["Au", "4i", 0.2527, 0, 0.7605], ["Zn", "4i", 0.374, 0, 0.118], ["In", "4i", 0.1277, 0, 0.3847]]}}, "values": {"formation_energy_eV_per_atom": -0.194, "energy_above_hull_meV_per_atom": 72, "cohesive_energy_eV_per_atom": 2.77, "band_gap_eV": 0.0, "states_at_fermi_level_per_eV_per_atom": 0.29, "unenhanced_sommerfeld_coefficient_mJ_per_K2_per_mol_of_atoms": 0.69, "density_g_per_cm3": 11.77, "volume_Å3_per_atom": 19.18, "magnetic_order": "none", "formation_energy_with_spin_orbit_eV_per_atom": -0.204, "band_gap_with_spin_orbit_eV": 0.0, "states_at_fermi_level_with_spin_orbit_per_eV_per_atom": 0.3, "dimensions_of_bonding": 3, "is_polar": false, "nearest_neighbours_Å": {"Au–Zn": 2.71, "Au–In": 2.8}, "neighbours": {"Au1": "6 Zn (4 at 2.71 and 2 at 2.83 Å), 2 Au at 2.88 Å and 2 In at 2.96 Å", "Au2": "4 Zn (2 at 2.74, 1 at 2.79 and 1 at 2.87 Å), 4 In (2 at 2.80, 1 at 2.83 and 1 at 2.86 Å) and 1 Au at 2.88 Å", "Zn": "7 Au at 2.71 to 2.87 Å, 1 Zn at 2.82 Å and 3 In (1 at 3.04 and 2 at 3.45 Å) [2 more Zn at 3.32 Å]", "In": "5 Au at 2.80 to 2.96 Å, 3 Zn (1 at 3.04 and 2 at 3.45 Å) and 3 In (2 at 3.16 and 1 at 3.18 Å)"}, "lowest_mixture_of_other_formulas": [{"formula": "AuZn", "space_group": "P2_13", "share_of_atoms": 0.571, "formation_energy_eV_per_atom": -0.232, "structure_is_by_analogy": true}, {"formula": "AuIn2", "space_group": "Fm-3m", "share_of_atoms": 0.429, "formation_energy_eV_per_atom": -0.312, "structure_is_from": "the Materials Project"}], "energy_above_that_mixture_meV_per_atom": 72}, "notes_on_the_results": {"notes": ["In a separate calculation of its elastic constants at 0 K, a strain lowered the structure's energy, so it came out mechanically unstable. These values are for it undistorted.", "The AuZn in the mixture lies 10 meV per atom below a measured form, which is in space group Pm-3m (COD 1510322).", "No lower state came from starting with parallel spins."]}, "run_times": {"relaxation_and_ground_state": ["The learned potential PET-MAD, first guess at the structure, which DFT may not use (7 atoms): 17 s on 4 vCPUs (AMD EPYC).", "r²SCAN single point, 4 runs (7 atoms): from 8 s (64 k-points, spin-polarised) to 27 s (256 k-points, spin-polarised, light settings) on 4 vCPUs (AMD EPYC), summing to 77 s.", "r²SCAN single point (7 atoms, 675 k-points): 4 s on 16 vCPUs (AMD EPYC).", "r²SCAN relaxation, 2 runs (7 atoms, 6 steps): 11 s (288 k-points) and 21 s (675 k-points) on 16 vCPUs (AMD EPYC).", "r²SCAN single point with band energies (7 atoms, 324 k-points, bands at 458 k-points): 11 s on 16 vCPUs (AMD EPYC).", "r²SCAN single point with density of states (7 atoms, 147 k-points, 1,176-point k-mesh for the density of states): 8 s on 16 vCPUs (AMD EPYC).", "r²SCAN+SOC single point with density of states (7 atoms, 147 k-points, 1,176-point k-mesh for the density of states): 29 s on 16 vCPUs (AMD EPYC).", "Together these used 29 vCPU-minutes."]}}